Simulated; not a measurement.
{"formula": "TiPtSi", "space_group": "Pnma", "property": "thermal expansion", "method": {"name": "the quasi-harmonic approximation to first order (Grüneisen's relation), by finite displacements in r²SCAN", "program": "The DFT code for the forces and stresses, with our own scripts for the phonons and their sums", "known_error": "In our test of r²SCAN on 24 metals, mostly elements, the mean coefficient near 300 K was typically 10% from the measured one, and nine in ten were within 27%, while along an axis r²SCAN and PBEsol differed by up to 7 × 10⁻⁶/K in seven metals, and by 17 in a layered one."}, "notes": ["The phonons are frozen waves at 2 special wavevectors, in supercells of up to 24 atoms, with the crystal pulled and pushed by up to 0.8%.", "The modes and the stiffness are kept as at 0 K, so above 300 K a real crystal's coefficient usually rises further than these do.", "The full quasi-harmonic approximation, which lets the crystal soften as it swells and here, as a simplification, takes each frequency as a straight line in the strain, is no surer than the first order.", "In our test, a finer set of wavevectors typically moved the Grüneisen parameter of a group of modes by under 0.1, but by up to 0.4, and its mean frequency by up to 6%.", "The listed modes are at the volume of 0 K, and their Grüneisen parameters are for pressure from all sides. A single mode's is less sure than a group's, above all at a low frequency.", "In a metal the axes are much less sure than their mean.", "Left out are defects, melting and other changes of phase, and any anharmonicity beyond the modes' shift with strain.", "A mean coefficient is over the directions, and at one temperature unless a range is named. The bulk moduli are Reuss's bound. Those at 0 and 300 K are the static lattice's at those temperatures' volumes, so they have only the softening that comes from swelling. The modes are grouped by frequency, and their Grüneisen parameters are weighted by heat capacity. Those, the thermal pressures and any compliances are at the volume of 0 K with zero-point motion, and the mean coefficient is the thermal pressure over three times the modulus there.", "Wavevectors q are in the reciprocal axes of the conventional cell.", "The values leave out spin–orbit coupling."], "caution": "The crystal's structure or ground state is in some doubt; see the notes after the results.", "structure": {"cell": {"a": 6.352, "b": 3.792, "c": 7.346}, "sites": [["Ti", "4c", 0.0267, 0.25, 0.1739], ["Pt", "4c", 0.1478, 0.25, 0.5657], ["Si", "4c", 0.258, 0.25, 0.8763]], "relaxed_in": "r²SCAN", "starting_structure": "a calculated one from the Materials Project"}, "values": {"mean_linear_expansion_at_300_K_1e-6_per_K": 8.3, "expansion_by_axis_at_300_K_1e-6_per_K": {"a": 7.2, "b": 10.4, "c": 7.4}, "thermal_pressure_by_axis_at_300_K_MPa_per_K": {"a": 4.6, "b": 5.2, "c": 5.2}, "compliances_at_0_K_per_TPa": {"S11": 4.53, "S22": 4.8, "S33": 3.5, "S12": -1.75, "S13": -0.85, "S23": -1.29}, "mean_linear_expansion_by_temperature_1e-6_per_K": {"100 K": 4.7, "200 K": 7.4, "300 K": 8.3, "400 K": 8.8, "500 K": 9.0, "700 K": 9.2, "1000 K": 9.4, "1300 K": 9.5}, "mean_linear_expansion_from_300_to_1000_K_1e-6_per_K": 9.1, "fully_quasi_harmonic_expansion_at_300_K_1e-6_per_K": 8.7, "electrons_part_of_expansion_1e-6_per_K": 0.1, "mean_gruneisen_parameter_at_300_K": 1.98, "mean_frequency_by_third_of_the_modes_cm-1": {"lowest": 108, "middle": 207, "highest": 373}, "gruneisen_parameter_by_third_of_the_modes": {"lowest": 2.0, "middle": 2.1, "highest": 1.8}, "part_of_mean_expansion_by_third_of_the_modes_1e-6_per_K": {"lowest": 3.1, "middle": 3.0, "highest": 2.1}, "thermal_pressure_at_300_K_MPa_per_K": 5.0, "zero_point_swelling_percent_of_volume": 0.44, "volume_at_300_K_Å3_per_atom": 14.88, "density_at_300_K_g_per_cm3": 10.08, "static_bulk_modulus_GPa": 202, "bulk_modulus_at_0_K_GPa": 199, "bulk_modulus_at_300_K_GPa": 195, "heat_capacity_at_constant_pressure_at_300_K_J_per_K_mol_atoms": 22.7, "specific_heat_at_300_K_J_per_g_K": 0.251, "electrons_part_of_heat_capacity_J_per_K_mol_atoms": 0.2, "calculated_wavevectors": [{"at": "q = (1/2, 0, 1/2)", "percent_of_zone": 50.0, "modes_as_cm-1_and_gruneisen_parameter": [[74, 2.4], [74, 2.4], [80, 1.7], [80, 1.7], [98, 2.2], [98, 2.2], [107, 2.3], [107, 2.3], [122, 2.1], [122, 2.1], [140, 2.2], [140, 2.2], [185, 2.61], [185, 2.61], [188, 1.87], [188, 1.87], [192, 2.45], [192, 2.45], [214, 1.77], [214, 1.77], [236, 2.05], [236, 2.05], [236, 1.94], [236, 1.94], [325, 1.75], [325, 1.75], [345, 1.69], [345, 1.69], [367, 1.77], [367, 1.77], [367, 1.82], [367, 1.82], [405, 1.86], [405, 1.86], [415, 1.76], [415, 1.76]]}, {"at": "q = (1/2, 1/2, 1/2)", "percent_of_zone": 50.0, "modes_as_cm-1_and_gruneisen_parameter": [[95, 1.9], [95, 1.9], [95, 1.9], [95, 1.9], [105, 1.9], [105, 1.9], [105, 1.9], [105, 1.9], [139, 2.0], [139, 2.0], [139, 2.0], [139, 2.0], [180, 2.18], [180, 2.18], [180, 2.18], [180, 2.18], [214, 2.13], [214, 2.13], [214, 2.13], [214, 2.13], [222, 1.97], [222, 1.97], [222, 1.97], [222, 1.97], [330, 1.72], [330, 1.72], [330, 1.72], [330, 1.72], [385, 1.77], [385, 1.77], [385, 1.77], [385, 1.77], [411, 1.75], [411, 1.75], [411, 1.75], [411, 1.75]]}]}, "ground_state": {"method": "r²SCAN", "program": "dft", "energy_above_hull_meV_per_atom": 0, "magnetic_order": "none"}, "notes_on_the_results": {"notes": ["The wavevectors were chosen by the learned potentials PET-OMAD and PET-MAD, which give 9.8 and 9.4 × 10⁻⁶/K for the mean coefficient at 300 K, on structures that the potentials relaxed and DFT didn't. In our tests such a set typically missed a denser one's mean coefficient by 1%, and one time in ten by 4%, and an axis by three times as much.", "No mode at these wavevectors has a negative Grüneisen parameter.", "In DFT the crystal has no imaginary mode at the wavevectors that were calculated for these numbers, near the volume that zero-point motion gives it. The electrons are smeared by 0.25 eV, which can hide an instability that comes from states near the Fermi level. The crystal is stable throughout the zone in the learned potentials PET-OMAD, PET-MAD and PET-OMat, on structures that the potentials relaxed and DFT didn't.", "A separate calculation of its harmonic spectrum, by frozen waves, found no imaginary mode at its own wavevectors.", "The remaining notes are on the crystal's structure and ground state.", "The ground state's bands, in r²SCAN, touch or overlap only slightly, and that functional can close a real gap."]}, "run_times": {"this_property": ["The learned potential PET-OMAD, relaxation, and quasi-harmonic phonons in supercells (12-atom unit cell): 78 s on 4 vCPUs (Intel Xeon).", "The learned potential PET-MAD, relaxation, and quasi-harmonic phonons in supercells (12-atom unit cell): 2.7 min on 4 vCPUs (AMD EPYC).", "The learned potential PET-OMat, relaxation, and quasi-harmonic phonons in supercells (12-atom unit cell): 81 s on 4 vCPUs (Intel Xeon).", "r²SCAN single point, 28 runs (12 atoms, 320 k-points): 39 to 77 s each on 4 vCPUs (Intel Xeon), summing to 28 min.", "r²SCAN single point, 66 runs (24 atoms): from 13 s (84 k-points) to 75 s (100 k-points) on 16 vCPUs, summing to 42 min.", "Together these used 13 vCPU-hours."]}}